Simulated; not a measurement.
{"formula": "BaTi4O9", "space_group": "Pmmn", "property": "relaxed structure and ground state", "method": {"name": "r²SCAN+rVV10", "program": "dft", "in_general": "The crystal is relaxed with density functional theory in a plane-wave PAW code, using r²SCAN+rVV10, with spin. That is r²SCAN, a meta-GGA functional, with the nonlocal rVV10 term for dispersion forces. DFT starts from a learned potential's guess (PET-MAD or PET-OMat) where that lies near the starting structure, and from the starting structure too where the guess goes far. A few collinear magnetic orders are tried wherever a moment survives, and the relaxation keeps the starting symmetry unless such an order lowers it. All this is at 0 K, for perfectly ordered crystals, without zero-point energy, spin–orbit coupling or a Hubbard U."}, "structure": {"origin_choice": 2, "cell": {"a": 3.78, "b": 14.521, "c": 6.299}, "sites": [["Ba", "2a", 0.25, 0.25, 0.2097], ["Ti", "4e", 0.25, 0.5377, 0.6951], ["Ti", "4e", 0.25, 0.6286, 0.2488], ["O", "2b", 0.25, 0.75, 0.1578], ["O", "4e", 0.25, 0.0104, 0.3492], ["O", "4e", 0.25, 0.1, 0.7584], ["O", "4e", 0.25, 0.5946, 0.9397], ["O", "4e", 0.25, 0.6517, 0.5447]], "relaxed_in": "r²SCAN+rVV10", "starting_structure": "a calculated one from the Materials Project", "before_relaxation": {"space_group": "Pmmn", "origin_choice": 2, "cell": {"a": 3.797, "b": 14.599, "c": 6.331}, "sites": [["Ba", "2a", 0.25, 0.25, 0.2123], ["Ti", "4e", 0.25, 0.5378, 0.6934], ["Ti", "4e", 0.25, 0.628, 0.2461], ["O", "2b", 0.25, 0.75, 0.1608], ["O", "4e", 0.25, 0.0104, 0.3493], ["O", "4e", 0.25, 0.0991, 0.7593], ["O", "4e", 0.25, 0.5957, 0.9381], ["O", "4e", 0.25, 0.6509, 0.5425]]}}, "values": {"volume_Å3_per_atom": 12.35, "density_g_per_cm3": 4.54, "formation_energy_eV_per_atom": -3.424, "cohesive_energy_eV_per_atom": 6.82, "band_gap_eV": 3.24, "least_direct_gap_eV": 3.5, "magnetic_order": "none"}, "notes_on_the_results": {"notes": ["Relaxed BaTi₄O₉: space group Pmmn, 28 atoms in the primitive cell, 12.35 Å³ per atom, 4.54 g/cm³", "Neighbours: Ba has 10 O (4 at 2.83, 2 at 2.99 and 4 at 3.09 Å) [4 more O at 3.58 to 3.59 Å]. Ti1 has 6 O (5 at 1.75 to 2.04 and 1 at 2.29 Å) [TiO₆ octahedron, uneven bonds, angles 78 to 107°]. Ti2 has 6 O at 1.85 to 2.12 Å [TiO₆ octahedron, uneven bonds, angles 79 to 101°]. O1 has 2 Ti at 1.85 Å (144° apart) and 2 Ba at 2.99 Å. O2 has 4 Ti (2 at 1.95, 1 at 2.12 and 1 at 2.29 Å). O3 has 3 Ti (2 at 1.94 and 1 at 2.04 Å). O4 has 2 Ti at 1.75 and 2.01 Å (166° apart) and 2 Ba at 3.09 Å. O5 has 2 Ti at 1.89 and 1.91 Å (110° apart) and 2 Ba at 2.83 Å. The shortest Ti–Ti distance is 3.09 Å, Ba–Ti 3.66 Å and Ba–Ba 3.78 Å.", "Formation energy: −3.424 eV per atom, from bcc Ba (space group Im-3m), ω-Ti (space group P6/mmm, lower in r²SCAN+rVV10 than its usual form) and O₂ molecules.", "Magnetism: no moments survive from a start with parallel spins.", "Band gap (r²SCAN+rVV10): 3.24 eV, indirect, from the zone-boundary point k = (0.5, 0.5, 0.5) to Γ. The least direct gap is 3.50 eV, at Γ. Here k is in the reciprocal axes of the conventional cell."]}, "run_times": {"this_calculation": ["r²SCAN+rVV10 single point, 2 runs (28 atoms): 30 s (112 k-points) and 43 s (24 k-points, spin-polarised) on 4 vCPUs (Intel Xeon).", "r²SCAN+rVV10 relaxation (28 atoms, 24 k-points, 8 steps): 38 s on 4 vCPUs (Intel Xeon 6975P-C).", "r²SCAN+rVV10 single point with band energies (28 atoms, 24 k-points, bands at 57 k-points): 11 s on 16 vCPUs (AMD EPYC).", "r²SCAN+rVV10 single point with band energies (28 atoms, 24 k-points, bands at 22 k-points): 41 s on 4 vCPUs (Intel Xeon Platinum 8375C).", "Together these used 13 vCPU-minutes."]}}